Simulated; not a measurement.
{"formula": "CsSrBr3", "space_group": "Pnma", "property": "band gap", "method": {"name": "HSE06, without phonons or spin–orbit coupling, but for the values that name the coupling", "program": "dft"}, "notes": ["The change that spin–orbit coupling makes to the gap is from HSE06 made self-consistent with it.", "Coordinates of k are in the reciprocal axes of the conventional cell."], "values": {"band_gap_eV": 5.86, "gap_type": "indirect, but nearly direct", "valence_top_at": "zone-boundary point k = (0.5, 0, 0.5)", "conduction_bottom_at": "Γ", "least_direct_gap_eV": 5.88, "least_direct_gap_at": "Γ", "band_gap_with_spin_orbit_eV": 5.71, "gap_type_with_spin_orbit": "direct", "valence_top_with_spin_orbit_at": "Γ", "least_direct_gap_with_spin_orbit_eV": 5.71}, "structure": {"cell": {"a": 8.429, "b": 11.752, "c": 8.038}, "sites": [["Cs", "4c", 0.0648, 0.25, 0.48], ["Sr", "4a", 0, 0, 0], ["Br", "4c", 0.4888, 0.25, 0.5743], ["Br", "8d", 0.1987, 0.5384, 0.6941]], "relaxed_in": "r²SCAN+rVV10", "starting_structure": "a calculated one from the Materials Project"}, "ground_state": {"method": "r²SCAN+rVV10", "program": "dft", "energy_above_hull_meV_per_atom": 19, "band_gap_eV": 5.26, "magnetic_order": "none"}, "notes_on_the_results": {"on_the_method": {"known_error": "In our tests on ten ionic halides to which it gave 4 to 6 eV, HSE06 was 1.1 to 2.6 eV narrower than the measured band gap."}}, "run_times": {"this_property": ["HSE06 single point with band energies, 2 runs (20 atoms, bands at 5 k-points): 17 s (8 k-points) and 29 s (4 k-points) on 32 vCPUs.", "r²SCAN+SOC single point with band energies (20 atoms, 8 k-points, with a search for the band edges over many further k-points): 16 s on 16 vCPUs (AMD EPYC).", "HSE06+SOC single point (20 atoms, 4 k-points): 47 s on 32 vCPUs (Intel Xeon).", "r²SCAN single point (20 atoms, 18 k-points): 46 s on 4 vCPUs (Intel Xeon).", "r²SCAN single point (20 atoms, 72 k-points): 6 s on 16 vCPUs (AMD EPYC).", "r²SCAN single point with band energies, 2 runs (20 atoms, 18 k-points): 8 s (bands at 22 k-points) and 13 s (bands at 48 k-points) on 16 vCPUs (AMD EPYC).", "Together these used 64 vCPU-minutes."]}}